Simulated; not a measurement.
{"formula": "Sr3Ge2As4", "space_group": "P2_1/c", "property": "spin–orbit splittings at the band edges", "method": {"name": "r²SCAN with spin–orbit coupling", "program": "dft", "known_error": "In our tests on 11 semiconductors with no atom heavier than tellurium, r²SCAN's split-off energies were typically 5% under the measured ones (in Carrier and Wei, arXiv:cond-mat/0403409), while its gaps are usually too narrow, and its spin splittings have had only one test against measurement (Sakano et al., arXiv:1205.3005)."}, "notes": ["The bands, and so the gap, were made self-consistent with spin–orbit coupling, with no atom moved.", "The crystal has an inversion, which with time reversal keeps every level twofold, so no band's spins are split.", "Coordinates of k are in the reciprocal axes of the conventional cell."], "caution": "The crystal's structure or ground state is in some doubt; see the notes after the results.", "structure": {"cell": {"a": 7.623, "b": 18.507, "c": 7.465, "beta": 111.85}, "sites": [["Sr", "4e", 0.2187, 0.1847, 0.0119], ["Sr", "4e", 0.2555, 0.0627, 0.5114], ["Sr", "4e", 0.2604, 0.559, 0.5031], ["Ge", "4e", 0.212, 0.6287, 0.0281], ["Ge", "4e", 0.3135, 0.7401, 0.9149], ["As", "4e", 0.0084, 0.5608, 0.7538], ["As", "4e", 0.0411, 0.686, 0.2204], ["As", "4e", 0.4953, 0.5681, 0.2405], ["As", "4e", 0.4995, 0.6982, 0.7233]], "relaxed_in": "r²SCAN+rVV10", "starting_structure": "a measured one from the Crystallography Open Database"}, "values": {"r²SCAN_gap_without_the_coupling_eV": 1.07, "r²SCAN_gap_with_the_coupling_eV": 1.05, "valence_top_at": "Γ", "conduction_bottom_at": "near k = (0.52, 0.29, −0.48)", "valence_spin_splitting_meV": 0, "valence_spin_splitting_coefficient_α_eV_Å": 0, "conduction_spin_splitting_meV": 0, "conduction_spin_splitting_coefficient_α_eV_Å": 0}, "ground_state": {"method": "r²SCAN+rVV10", "program": "dft", "energy_above_hull_meV_per_atom": 0, "magnetic_order": "none"}, "notes_on_the_results": {"notes": ["Without the coupling, neither edge is a threefold level that lies clear of the other bands, so no split-off energy is given.", "The remaining notes are on the crystal's structure and ground state.", "At its size, the gap in r²SCAN+rVV10 is typically 20 to 40% too narrow, by our tests, and can be under half the real one."]}, "run_times": {"this_property": ["r²SCAN single point (36 atoms, 10 k-points): 35 s on 4 vCPUs (AMD EPYC).", "r²SCAN single point (36 atoms, 48 k-points): 27 s on 16 vCPUs (AMD EPYC).", "r²SCAN single point with band energies, 3 runs (36 atoms, 10 k-points): from 25 s (bands at 20 k-points) to 43 s (bands at 42 k-points) on 16 vCPUs (AMD EPYC), summing to 1.8 min.", "r²SCAN+SOC single point with band energies (36 atoms, 10 k-points, with a search for the band edges over many further k-points): 1.9 min on 16 vCPUs (AMD EPYC).", "Together these used 69 vCPU-minutes."]}}